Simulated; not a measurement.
{"formula": "CdI2", "space_group": "P-3m1", "property": "lattice thermal conductivity", "of": {"temperature_K": 300}, "method": {"name": "the phonons' Boltzmann equation with three-phonon, four-phonon and isotope scattering, and wave-like tunnelling between branches, on forces from r²SCAN+rVV10", "program": "The DFT code, phono3py 4.13 and FourPhonon 1.3, with our own scripts for the force constants", "known_error": "In our test of r²SCAN+rVV10 near 300 K on 14 crystals of layers or chains, and none of molecules, it was typically a factor of 1.4 from the measured value, and mostly too high."}, "notes": ["The conductivity is a mean over directions, for the perfect lattice as it is at 0 K, whether or not that survives to this temperature.", "The force constants were fitted to the forces in 100 randomly displaced supercells, with Born charges found by perturbation theory with r²SCAN.", "Across weak bonds the value is the least sure: in three layered crystals, other random supercells moved it by 11 to 24%, and the ratio of the best direction to the worst by up to 37%.", "The strongest bonds set the cubic forces' share, which says little of a loosely held atom.", "The carriers' medians are weighted by the heat that each mode carries, and that of the free path needn't be the product of the other two. These medians follow whichever modes still carry the heat, so more scattering can raise them.", "The carriers' speed along a direction is only its part that way, and the figures that name no direction are of the mean.", "Branches are counted from the lowest at each wavevector.", "The phonons' mesh has 1,083 wavevectors, and a listed mode's share of the heat is that of all its equivalent wavevectors together. The modes nearest Γ also stand for the longer waves that the mesh misses, so their shares, and those of the lowest frequencies, depend on the mesh.", "Tunnelling between branches is in the conductivity, and is left out of the shares of the heat and of the medians.", "An element's sites are numbered in the order in which the structure lists them.", "Wavevectors q are in the reciprocal axes of the conventional cell.", "The values leave out spin–orbit coupling.", "The remaining notes are on the crystal's structure and ground state.", "The gap of a halide in r²SCAN+rVV10 is typically 25 to 35% too narrow, by our tests.", "With spin–orbit coupling a gap in r²SCAN+rVV10 is usually too narrow, so it needn't be nearer the real one than the gap without."], "caution": "Some of these results are doubtful; see the notes after them.", "values": {"conductivity_W_per_m_K": 0.97, "conductivity_by_axis_W_per_m_K": {"a": 1.3, "b": 1.3, "c": 0.4}, "isotopically_pure_conductivity_W_per_m_K": 0.97, "conductivity_in_100_nm_grains_W_per_m_K": 0.81, "conductivity_by_axis_within_one_100_nm_grain_W_per_m_K": {"a": 1.1, "b": 1.1, "c": 0.28}, "frequency_below_which_heat_is_carried_in_100_nm_grains_cm-1": {"50%": 34, "90%": 69}, "percent_of_heat_by_the_lowest_three_branches_in_100_nm_grains": 28, "lattice_thermal_diffusivity_mm2_per_s": 0.85, "isochoric_heat_capacity_MJ_per_m3_K": 1.14, "heat_carriers": {"median_free_path_nm": 11, "median_speed_km_per_s": 1.3, "median_lifetime_ps": 6.7, "percent_of_heat_capacity_that_carries_half_the_heat": 2.6}, "heat_carriers_along_the_best_direction": {"median_speed_km_per_s": 1.2, "median_lifetime_ps": 6.0, "percent_of_heat_capacity_that_carries_half_the_heat": 2.0}, "heat_carriers_along_the_worst_direction": {"median_speed_km_per_s": 1.0, "median_lifetime_ps": 30, "percent_of_heat_capacity_that_carries_half_the_heat": 0.14}, "frequency_below_which_heat_is_carried_cm-1": {"50%": 29, "90%": 64}, "percent_of_heat_by_frequency_cm-1": {"0 to 10": 9, "10 to 20": 24, "20 to 30": 19, "30 to 40": 17, "40 to 50": 12, "50 to 60": 7, "60 to 70": 4, "70 to 80": 3, "80 to 90": 2, "over 90": 4}, "percent_of_heat_by_branch": {"1": 11, "2": 12, "3": 10, "4": 10, "5": 13, "6": 9, "7 to 27": 35}, "modes_that_carry_the_most_heat": [{"branch": 3, "at": "q = (1/19, 0, 0)", "equivalent_wavevectors": 6, "frequency_cm-1": 13, "speed_km_per_s": 2.8, "lifetime_ps": 38, "percent_of_heat": 4.0}, {"branch": 5, "at": "q = (1/19, 0, 1/3)", "equivalent_wavevectors": 6, "frequency_cm-1": 15, "speed_km_per_s": 2.3, "lifetime_ps": 30, "percent_of_heat": 2.3}, {"branch": 5, "at": "q = (0, 0, 1/3)", "equivalent_wavevectors": 2, "frequency_cm-1": 10, "speed_km_per_s": 1.9, "lifetime_ps": 96, "percent_of_heat": 2.0}, {"branch": 5, "at": "q = (0, 1/19, 1/3)", "equivalent_wavevectors": 6, "frequency_cm-1": 16, "speed_km_per_s": 2.4, "lifetime_ps": 25, "percent_of_heat": 2.0}, {"branch": 2, "at": "q = (1/19, 0, 0)", "equivalent_wavevectors": 6, "frequency_cm-1": 7, "speed_km_per_s": 1.5, "lifetime_ps": 64, "percent_of_heat": 1.8}, {"branch": 2, "at": "q = (0, 1/19, 1/3)", "equivalent_wavevectors": 6, "frequency_cm-1": 9, "speed_km_per_s": 1.3, "lifetime_ps": 68, "percent_of_heat": 1.5}, {"branch": 6, "at": "q = (1/19, 1/19, 1/3)", "equivalent_wavevectors": 12, "frequency_cm-1": 24, "speed_km_per_s": 2.4, "lifetime_ps": 11, "percent_of_heat": 1.4}, {"branch": 2, "at": "q = (1/19, 0, 1/3)", "equivalent_wavevectors": 6, "frequency_cm-1": 9, "speed_km_per_s": 1.3, "lifetime_ps": 60, "percent_of_heat": 1.4}], "heat_capacity_weighted_anharmonic_linewidth_percent_of_frequency": 6.4, "cubic_forces_at_classical_thermal_displacements_percent_of_harmonic": 25, "four_phonon_percent_of_heat_carrying_phonons_scattering": 10, "tunnelling_percent_of_conductivity": 10}, "structure": {"cell": {"a": 4.247, "c": 20.691}, "sites": [["Cd", "1a", 0, 0, 0], ["Cd", "2d", "1/3", "2/3", 0.3331], ["I", "2c", 0, 0, 0.25], ["I", "2d", "1/3", "2/3", 0.5838], ["I", "2d", "1/3", "2/3", 0.9169]], "relaxed_in": "r²SCAN+rVV10", "starting_structure": "a calculated one from the Materials Project"}, "ground_state": {"method": "r²SCAN+rVV10", "program": "dft", "energy_above_hull_meV_per_atom": 0, "magnetic_order": "none"}, "notes_on_the_results": {"notes": ["The conductivity would be 10% higher without four-phonon scattering, and 2% lower in the relaxation-time approximation.", "Our own correction for the longest sound waves, which phono3py's mesh samples poorly, gives 7% of the conductivity.", "The grains' walls are taken to scatter every phonon. The conductivity in grains includes 0.10 W/(m K) of tunnelling, which was calculated again with the walls' scattering added to the modes' widths. The values by axis within one grain include tunnelling.", "Tunnelling isn't calculated again for the mean values without four-phonon scattering and with one isotope of each element, but is held at 0.10 W/(m K).", "By the fitted force constants, the lowest optical mode at Γ is 14 cm⁻¹, moving the atoms mostly perpendicular to c, with 67% of its kinetic energy on I (24% on I2 and 22% on I3) and 33% on Cd (22% on Cd2 and 11% on Cd1); and the lowest mode of the waves that double the cell, at A, is 8 cm⁻¹, moving the atoms mostly perpendicular to c, with 68% of its kinetic energy on I (37% on I2 and 31% on I1) and 32% on Cd (32% on Cd2). Under 40 cm⁻¹ the fit can be off by tens of cm⁻¹, and can hide a weak instability. A mode can be low because its atoms are heavy, so these shares needn't show which atom is held most loosely.", "At 300 K its phonons are strongly damped. Heat then also shifts their frequencies, which is left out, and can change the value by a third or more.", "In its harmonic spectrum, by frozen waves, a mode at Γ or on the zone's boundary is too soft, beside the calculation's noise, to be sure of its frequency or that it's real."]}, "run_times": {"this_property": ["Drawing of randomly displaced supercells: 1 s on 4 vCPUs (Intel Xeon).", "r²SCAN+rVV10 single point, 74 runs: from 8 s (36 atoms, 4 k-points) to 26 s (45 atoms, 3 k-points) on 16 vCPUs (AMD EPYC), summing to 14 min.", "r²SCAN+rVV10 single point, 30 runs: from 19 s (27 atoms, 6 k-points) to 25 s (36 atoms, 3 k-points) on 4 vCPUs (AMD EPYC), summing to 11 min.", "r²SCAN DFPT permittivity and Born charges with their ground state (9 atoms, 98 k-points, further k-points of its own for the field's response): 27 s on 16 vCPUs (AMD EPYC).", "phono3py and FourPhonon, phonon Boltzmann transport with three-phonon scattering and randomly sampled four-phonon processes, after a fit of force constants to given forces (9 atoms, 1,083 three-phonon q-points): 6.4 min on 16 vCPUs (AMD EPYC).", "Together these used 6.4 vCPU-hours."]}}